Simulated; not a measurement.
{"formula": "Mn6CoRu5", "space_group": "Immm", "property": "Mössbauer parameters", "of": {"nucleus": "99Ru"}, "method": {"name": "r²SCAN", "program": "dft", "known_error": "In our tests its isomer shifts missed 11 measured ones by 0.06 mm/s on average, of a range of 1.9."}, "notes": ["The parameters are for atoms at rest. Velocities are for the γ ray of 89.4 keV. The coupling is eQVzz, for the excited level's tabulated quadrupole moment Q of +231 mb (Stone, IAEA, INDC(NDS)-0833, 2021). A site's number counts its element's sites in the structure's order.", "The hyperfine field rests on the calculated magnetic order, leaves out its orbital and dipolar parts, which can be as large, and isn't given as a value. In our tests on two oxides, with parallel spins, it was 0.9 and 2.9 times the measured one.", "The isomer shift is against Ru metal, from the density at the nucleus by a straight line that is fitted to the measured shifts of 11 sites. Four of those are complex ions, which we calculated in salts of our own choice. We haven't compared this nucleus's calculated couplings with measured ones.", "The gradients are those of the magnetic state, whose order, uneven filling of the orbitals or slight distortion can give a site a gradient or an asymmetry that the structure's symmetry forbids.", "The remaining notes are on the crystal's structure and ground state.", "r²SCAN puts the magnetic metals Cr, Fe and Co too low in energy beside many of their compounds, so one that has been made can seem unstable, most of all where that element is among its competing phases.", "r²SCAN can give a metal moments that are too large, or that the real one lacks, and can choose the wrong order.", "r²SCAN's large moments on Mn made several metals' volumes over 5% too large in our tests."], "structure": {"cell": {"a": 4.204, "b": 5.961, "c": 12.602}, "sites": [["Mn", "4g", 0, 0.2398, 0], ["Mn", "8l", 0, 0.2554, 0.3375], ["Co", "2b", 0, 0.5, 0.5], ["Ru", "2c", 0.5, 0.5, 0], ["Ru", "4i", 0, 0, 0.1711], ["Ru", "4j", 0.5, 0, 0.3329]], "relaxed_in": "r²SCAN", "starting_structure": "a calculated one from the Alexandria database"}, "values": {"sites": {"Ru1": {"isomer_shift_mm_per_s": -0.06, "quadrupole_coupling_mm_per_s": -0.12, "Vzz_1e21_V_per_m2": -1.5, "asymmetry": 0.46, "Vzz_axis": "along b", "contact_hyperfine_field_T": null}, "Ru2": {"isomer_shift_mm_per_s": -0.05, "quadrupole_coupling_mm_per_s": 0.11, "Vzz_1e21_V_per_m2": 1.36, "asymmetry": 0.3, "Vzz_axis": "along b", "contact_hyperfine_field_T": null}, "Ru3": {"isomer_shift_mm_per_s": -0.09, "quadrupole_coupling_mm_per_s": 0.05, "Vzz_1e21_V_per_m2": 0.69, "asymmetry": 0.04, "Vzz_axis": "along b", "contact_hyperfine_field_T": null}}, "mean_isomer_shift_mm_per_s": -0.07}, "ground_state": {"method": "r²SCAN", "program": "dft", "energy_above_hull_meV_per_atom": 33, "magnetic_order": "ferromagnetic"}, "notes_on_the_results": {"notes": ["At Ru1, a coarser mesh of k-points changes the quadrupole coupling by 0.01 mm/s.", "At Ru1 the calculation gives a contact hyperfine field of −51.1 T, counted as positive along the crystal's net spin moment.", "At Ru2 the calculation gives a contact hyperfine field of −48.4 T, counted as positive along the crystal's net spin moment.", "At Ru3 the calculation gives a contact hyperfine field of −40.1 T, counted as positive along the crystal's net spin moment.", "By Löwdin's projections, Ru1's d orbitals hold 7.45 electrons, and dxy + dx²−y² − (dxz + dyz)/2 − dz² is −0.04, with z along the axis of Vzz; Ru2's d orbitals hold 7.47 electrons, and dxy + dx²−y² − (dxz + dyz)/2 − dz² is +0.03, with z along the axis of Vzz; Ru3's d orbitals hold 7.45 electrons, and dxy + dx²−y² − (dxz + dyz)/2 − dz² is 0.00, with z along the axis of Vzz. These counts move charge from anions to cations, so they compare only between sites with like neighbours, and to about 0.03 electron. A positive imbalance makes Vzz more positive, but uneven p orbitals, which aren't counted, often outweigh it."]}, "run_times": {"this_property": ["r²SCAN single point with electric field gradients, 2 runs (12 atoms, spin-polarised): 54 s (540 k-points) and 65 s (1,125 k-points) on 16 vCPUs (Intel Xeon).", "r²SCAN single point (12 atoms, 540 k-points, spin-polarised): 64 s on 16 vCPUs (Intel Xeon).", "Together these used 49 vCPU-minutes."]}}